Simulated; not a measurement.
{"formula": "Sb2S3", "space_group": "P-1", "property": "point defect", "of": {"defect": "Yb on Sb's site", "site_is_one_of": [["Sb", "2i", 0.0624, 0.1378, 0.1507], ["Sb", "2i", 0.1632, 0.8184, 0.3454], ["Sb", "2i", 0.42, 0.6965, 0.6632], ["Sb", "2i", 0.3882, 0.3664, 0.8343]]}, "method": {"name": "r²SCAN+rVV10 supercell at one k-point, searched from several starting structures in PBEsol, corrected for its size, and set against HSE06's band edges", "program": "VASP 6.6.1, with our DFT code for the band edges and the permittivity, and pydefect 0.10.1 for the correction", "known_error": "Levels of a 4f shell weren't checked against measurement, but in r²SCAN Eu's lay 1.1 and 2.9 eV nearer the valence band, in two crystals, than an empirical model of spectra puts them; formation energies were 0.5 eV off for Schottky and Frenkel pairs, nearly all in halides, and a like calculation of neutral oxygen vacancies was 0.8 eV off."}, "notes": ["Charges from +3 to −1 were calculated, in a supercell of 60 atoms whose images lie 10.9 Å apart. There, at one mean-value k-point, away from Γ, VASP relaxed 18 defect structures with PBEsol, and then, with r²SCAN+rVV10, the best at each charge that the defect held. A relaxation stops, often at its first step in the second functional, once it is predicted to gain under 4 meV more in the first or 8 meV in the second, and that gain is counted. One that runs out of steps may have up to 50 meV left. The size correction (after Kumagai and Oba) uses a static permittivity of 8.0 to 12.2 by axis. Of the four sites that Sb has, only three were calculated.", "Only the nearest neighbours are listed, so longer bonds may be left out.", "The remaining notes are on the crystal's structure and ground state.", "The gap in r²SCAN+rVV10 is typically 20 to 30% too narrow, by our tests."], "caution": "Some of these results are doubtful; see the notes after them.", "structure": {"cell": {"a": 6.211, "b": 8.804, "c": 10.501, "alpha": 100.19, "beta": 97.85, "gamma": 89.09}, "sites": [["Sb", "2i", 0.0624, 0.1378, 0.1507], ["Sb", "2i", 0.1632, 0.8184, 0.3454], ["Sb", "2i", 0.42, 0.6965, 0.6632], ["Sb", "2i", 0.3882, 0.3664, 0.8343], ["S", "2i", 0.0593, 0.0904, 0.3766], ["S", "2i", 0.0383, 0.27, 0.8752], ["S", "2i", 0.2321, 0.394, 0.2366], ["S", "2i", 0.2777, 0.4308, 0.6141], ["S", "2i", 0.3106, 0.7678, 0.8841], ["S", "2i", 0.4879, 0.892, 0.2608]], "relaxed_in": "r²SCAN+rVV10", "starting_structure": "a guess, made by putting other elements into another crystal's structure, and relaxing or resizing it with learned potentials"}, "values": {"stable_charges": null, "transition_levels": null, "formation_energy_with_fermi_level_at_valence_band_top_eV": null, "formation_energy_with_fermi_level_in_mid_gap_eV": null}, "ground_state": {"method": "r²SCAN+rVV10", "program": "our DFT code", "energy_above_hull_meV_per_atom": 39, "magnetic_order": "none"}, "notes_on_the_results": {"notes": ["The band edges are HSE06's, by our DFT code, 2.4 eV apart. Aligned by the mean electrostatic potential, HSE06's valence-band top lies 0.32 eV below r²SCAN+rVV10's, and its conduction-band bottom 0.18 eV above r²SCAN+rVV10's, whose gap is 1.94 eV with the supercell's settings. These values leave out spin–orbit coupling, which narrows the ground state's gap by 0.03 eV. Unless it is said below, a deep level stays put while those edges move, so its depth changes by that edge's shift.", "The defect's levels aren't settled, since at a charge of +3, +1, 0 and −1 a run didn't finish or didn't settle.", "The study goes on without counting those runs of the defect, so none of the numbers below is settled. That leaves no calculated state at a charge of +3, +1 and −1, though one there may be stable. It may lie far lower, so any formation energy below may be far too high, and any charge beyond those that were calculated is a guess. As the Fermi level rises through the gap, the defect's charge goes from +2 to 0. (+2/0) isn't settled: at a charge of +1, a state that holds its electron may be missing. Whatever that state's energy, the charges +2 and 0 cross 0.62 eV above the valence-band top and 1.82 eV below the conduction-band bottom. The charge of 0 may not be stable at all, since the state at a charge of +1 may lie lower.", "At a charge of 0, with one unpaired electron and 76% of the atoms' spin on one Yb, it has 5 S at 2.67 to 3.16 Å, where Sb had 3 S at 2.47 Å, and lies 0.5 Å off the site. At a charge of +2, with one unpaired electron and 68% of the atoms' spin on one Yb, it has 6 S at 2.67 to 3.19 Å and 1 Sb at 3.23 Å, where Sb had 3 S at 2.47 Å, and lies 1.1 Å off the site, and one S atom has moved 1.1 Å towards the defect's site, and two S have formed a bond of 2.06 Å.", "Formation energy, not settled: 1.52 eV with the Fermi level in mid-gap (0.27 eV at the valence-band top and 1.52 eV at the conduction-band bottom), under the conditions of growth that favour the defect most, with chemical potentials, counted from the elements at 0 K, of −5.12 eV for Yb and −0.47 eV for Sb, in equilibrium with solid SbS₂ (structure by analogy) and solid Yb₃S₄ (structure by analogy).", "At a charge of +3, +1, 0 and −1 at least one starting structure didn't settle, or rearranged the whole cell, and is left out. It didn't settle on every site, so a lower one may have been missed. Where Yb has a partly filled d or f shell, its levels are less sure, since r²SCAN misplaces such a shell. Spin–orbit coupling is left out, though it is strong in the f shell of Yb.", "The remaining notes are on the crystal's structure and ground state.", "The crystal lies 39 meV per atom above another structure of this formula, one from the Materials Project in space group Pnma, whose strongest bonds, judged by their lengths, form chains."]}, "run_times": {"this_property": ["Our DFT code, r²SCAN single point (20 atoms, 24 k-points): 18 s on 4 vCPUs (AMD EPYC).", "Our DFT code, r²SCAN single point (20 atoms, 72 k-points): 14 s on 16 vCPUs (AMD EPYC).", "Our DFT code, r²SCAN single point with band energies, 3 runs (20 atoms, 24 k-points): from 9 s (bands at 15 k-points) to 14 s (bands at 45 k-points) on 16 vCPUs (AMD EPYC), summing to 36 s.", "Our DFT code, HSE06 single point with band energies (20 atoms, 24 k-points, bands at 4 k-points): 4.2 min on 32 vCPUs (AMD EPYC).", "Our DFT code, r²SCAN single point with band energies (20 atoms, 40 k-points, bands at 4 k-points): 11 s on 16 vCPUs (AMD EPYC).", "Our DFT code, r²SCAN DFPT Γ-point phonons, permittivity and Born charges with their ground state (20 atoms, 36 k-points, further k-points of its own for the field's response): 2.2 min on 16 vCPUs (AMD EPYC).", "pydefect, finite-size charge corrections, 7 runs: 2 to 3 s each on 4 vCPUs, summing to 15 s.", "Its runs, timed or not, include those on the perfect crystal, and any on an element, but not those behind its hull of competing phases."]}}